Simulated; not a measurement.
{"formula": "InSb", "space_group": "F-43m", "property": "a dopant's or impurity's charge states, levels and formation energy", "of": {"defect": "Ba on In's site"}, "series": ["Guests on In's site in InSb (F-43m)", "Ba on In's site in different crystals"], "results": {"r²SCAN+rVV10": {"method": {"name": "r²SCAN+rVV10 supercell at one k-point, searched from several starting structures in PBEsol, corrected for its size, and set against HSE06's band edges, with the energies of the states that are stable or nearly so from a larger supercell of 128 atoms at four k-points", "program": "VASP 6.6.1 for the supercells and the alignment of the band edges, and our DFT code for the host's permittivities, gap in HSE06 and competing phases, with our own scripts for the search, the relaxations and the size correction", "known_error": "As it's run here, 23 levels of single acceptors were 0.20 eV from measured ones on average, or 48% of their mean depth, and mostly too deep. It gave no value for 1 more, which may be the harder ones. For impurities of all sorts it missed our pass mark in Ge, since it lacked over a fifth of the levels and it often mistook the change from one guest to another: 29 levels were 24% of the gap off on average, and mostly too high. The tests of the method as it's run here weren't blind: the calculation, and our rules for which values count, were refined after results on those cases had been seen, though nothing was fitted to them. With earlier builds and no larger supercell, a blind test missed our pass mark on 15 acceptors, whose depths were 0.20 eV from measured ones on average (75% of the mean depth), and mostly too large. Formation energies were checked only for 8 interstitial 3d metals in Si, and were 0.43 eV (16%) from measured ones on average, and mostly too low.", "formation_energies": "They are VASP's, all lowered by 0.01 eV, which is our DFT code's difference from it on single points at a charge of +1, each with its own elements. That is because VASP's PAW files here are lighter."}, "values": {"host_band_gap_in_HSE06_eV": 0.36, "stable_charges": [1, 0], "transition_levels": [{"charges": "+1/0", "rests_on": "a hydrogen-like model with r²SCAN's band mass", "above_valence_band_eV": 0.36, "below_conduction_band_eV": 0.0, "kind": "shallow donor"}], "formation_energy_with_fermi_level_at_valence_band_top_eV": {"+1": 2.12, "0": 2.48}, "formation_energy_with_fermi_level_in_mid_gap_eV": 2.3, "growth_for_these_energies": {"favours_the_defect": "most", "chemical_potentials_from_elements_at_0_K_eV": {"Ba": -2.48, "In": -0.3}, "in_equilibrium_with": ["solid BaSb₂ from the Materials Project", "solid Ba₅In₄Sb₆ from the Materials Project"]}}, "bader_charges": {"method": "Bader's partition of r²SCAN+rVV10's density in our DFT code, on VASP's structures and spins, in units of e. They are usually much smaller than formal charges.", "by_the_cell's_charge": {"+1": {"guest": 1.3, "atom_that_it_replaces": 0.53, "nearest_neighbours": [{"element": "In", "count": 4, "mean_charge": 0.48, "in_the_perfect_crystal": 0.53}, {"element": "Sb", "count": 6, "mean_charge": -0.59, "in_the_perfect_crystal": -0.53}]}}}, "second_code": {"method": "Our DFT code repeated the stable states in r²SCAN+rVV10 as single points on VASP's structures and spins, with its own PAW files and its own energies of the elements. It then searched each for a lower electronic state, with the spin free and the atoms held. The structures, the band edges, any change in a larger supercell and any hydrogen-like estimate are taken from the first calculation, so those aren't checked.", "formation_energy_from_the_elements_in_mid_gap": {"VASP_eV": 0.14, "dft_eV": 0.13, "difference_as_percent": -8.6}, "search_by_charge": {"+1": "It found no state more than 0.05 eV lower."}}}, "HSE06": {"method": {"name": "HSE06 supercell at one k-point, with the atoms relaxed from where r²SCAN+rVV10 left them after a search in PBEsol, and corrected for its size, with r²SCAN+rVV10's changes of energy in a larger supercell of 128 atoms at four k-points", "program": "Our DFT code, after the semilocal runs in VASP 6.6.1, with our own scripts for the search, the relaxations and the size correction", "known_error": "As it's run here, 22 levels of single acceptors were 0.12 eV from measured ones on average, or 29% of their mean depth. It gave no value for 2 more, which may be the harder ones. For impurities of all sorts it missed our pass mark in Ge, since it lacked over a fifth of the levels and it often mistook the change from one guest to another: 30 levels were 24% of the gap off on average, and mostly too high. The tests of the method as it's run here weren't blind: the calculation, and our rules for which values count, were refined after results on those cases had been seen, though nothing was fitted to them."}, "values": {"host_band_gap_eV": 0.36, "stable_charges": [1, 0], "transition_levels": [{"charges": "+1/0", "rests_on": "a hydrogen-like model with r²SCAN's band mass", "above_valence_band_eV": 0.36, "below_conduction_band_eV": 0.0, "kind": "shallow donor"}]}}, "DD-RSH-CAM": {"method": {"name": "DD-RSH-CAM supercell at one k-point, with the atoms relaxed from where r²SCAN+rVV10 left them after a search in PBEsol, and corrected for its size, with r²SCAN+rVV10's changes of energy in a larger supercell of 128 atoms at four k-points", "program": "Our DFT code, after the semilocal runs in VASP 6.6.1, with our own scripts for the search, the relaxations and the size correction", "known_error": "As it's run here, 20 levels of single acceptors were 0.53 eV from measured ones on average, or 122% of their mean depth, and mostly too deep. We count that as a miss. It gave no value for 4 more, which may be the harder ones. For impurities of all sorts it missed our pass mark in Ge, since it lacked over a fifth of the levels and it often mistook the change from one guest to another: 30 levels were 23% of the gap off on average, and mostly too high. The tests of the method as it's run here weren't blind: the calculation, and our rules for which values count, were refined after results on those cases had been seen, though nothing was fitted to them."}, "values": {"host_band_gap_eV": 0.44, "stable_charges": [1, 0], "transition_levels": [{"charges": "+1/0", "rests_on": "a hydrogen-like model with r²SCAN's band mass", "above_valence_band_eV": 0.44, "below_conduction_band_eV": 0.0, "kind": "shallow donor"}]}}}, "formation_energy_from_the_elements_in_mid_gap": {"about": "The guest comes from its element at 0 K, and any atom that it replaces returns to its own, so no compound limits their chemical potentials. The Fermi level is in the middle of HSE06's gap, and each method has its own lowest charge there. The elements have r²SCAN's structures and magnetic orders in each method, but for weak moments and moves worth under 0.05 eV, and any change that r²SCAN found in a larger supercell is added in each. Unless it's noted otherwise, the r²SCAN and rev-vdW-DF2 values are VASP's, shifted by our DFT code's difference from it on single points in r²SCAN. The HSE06 value comes from the same code and supercells as its levels, with no dispersion forces. The rev-vdW-DF2 value comes from single points in VASP on r²SCAN's structures and spins, at each charge within 0.5 eV of the lowest in r²SCAN. HSE06's and rev-vdW-DF2's formation energies haven't been checked against measurements.", "r²SCAN+rVV10": {"program": "VASP, shifted towards our DFT code", "charge": 1, "energy_eV": 0.13}, "HSE06": {"program": "our DFT code", "charge": 1, "energy_eV": 0.59, "by_charge_with_fermi_level_at_valence_band_top_eV": {"+1": 0.41}}, "rev-vdW-DF2": {"program": "VASP, shifted towards our DFT code", "charge": 1, "energy_eV": -0.17}, "agreement": {"on_the_sign": "they disagree", "spread_eV": 0.76, "spread_as_percent_of_the_mean_size": 256}}, "explaining_quantities": {"about": "These are for the first supercell, and the charges that came out stable, except those whose energy is only an estimate. Each functional relaxes from the last one's structure, and stops once it's predicted to gain under 8 meV more (16 in r²SCAN, after its first step), so distances may be a few hundredths of an Å off its own minimum, or still the last one's. One k-point can split bonds that should be equal, by as much as 6% for a soft centre in a narrow gap, and so a splitting of that size doesn't show a real distortion. A guest's move off its site may be false too. Orbitals are Kohn–Sham ones at the supercell's one k-point, which misses the band edges, and count from that functional's own valence-band top with no correction for the cell's charge, so they aren't transition levels. The nearest atoms needn't all be bonded.", "host_band_edges_on_r²SCAN+rVV10's_structure_with_the_mean_potentials_aligned": {"r²SCAN+rVV10": {"valence_band_top_eV": 0.0, "conduction_band_bottom_eV": 0.11}, "HSE06": {"valence_band_top_eV": -0.2, "conduction_band_bottom_eV": 0.16}}, "host_static_permittivity_in_HSE06_principal_values": [16.0, 16.0, 16.0], "r²SCAN+rVV10": {"moments_and_shares": "within VASP's atomic spheres", "nearest_atoms_of_the_replaced_atom_Å": {"Sb": [2.82, 2.82, 2.82, 2.82]}, "by_charge": {"+1": {"nearest_atoms_Å": {"Sb": [3.25, 3.46, 3.47, 3.76, 3.77], "In": [3.85, 3.86, 3.94, 3.95]}, "guest_off_its_site_Å": 1.55, "largest_move_of_a_host_atom_Å": 1.27, "the_cell's_moment_μB": 0, "highest_filled_orbital": {"eV": -0.24, "percent_on_the_guest": 0}, "lowest_empty_orbital": {"eV": 0.84, "percent_on_the_guest": 4}}}}, "HSE06": {"moments_and_shares": "Hirshfeld's and Voronoi's, in our DFT code", "nearest_atoms_of_the_replaced_atom_Å": {"Sb": [2.82, 2.82, 2.82, 2.82]}, "by_charge": {"+1": {"nearest_atoms_Å": {"Sb": [3.23, 3.45, 3.45, 3.79, 3.79], "In": [3.85, 3.86, 3.95, 3.97]}, "guest_off_its_site_Å": 1.52, "largest_move_of_a_host_atom_Å": 1.27, "the_cell's_moment_μB": 0, "highest_filled_orbital": {"eV": -0.29, "percent_on_the_guest": 0}, "lowest_empty_orbital": {"eV": 1.13, "percent_on_the_guest": 5}}}}, "DD-RSH-CAM": {"moments_and_shares": "Hirshfeld's and Voronoi's, in our DFT code", "nearest_atoms_of_the_replaced_atom_Å": {"Sb": [2.82, 2.82, 2.82, 2.82]}, "by_charge": {"+1": {"nearest_atoms_Å": {"Sb": [3.23, 3.32, 3.42, 3.43, 3.75, 3.76], "In": [3.84, 3.85, 3.94, 3.95]}, "guest_off_its_site_Å": 1.55, "largest_move_of_a_host_atom_Å": 1.27, "the_cell's_moment_μB": 0, "highest_filled_orbital": {"eV": -0.28, "percent_on_the_guest": 0}, "lowest_empty_orbital": {"eV": 1.14, "percent_on_the_guest": 5}}}}}, "structure": {"host": {"relaxed_in": "r²SCAN+rVV10", "relaxed_by": "our DFT code", "cell": {"a": 6.521}, "sites": [["In", "4a", 0, 0, 0], ["Sb", "4c", 0.25, 0.25, 0.25]], "starting_structure": "a measured one from the Crystallography Open Database"}, "defect_in_r²SCAN+rVV10": {"supercell_vectors_Å": [[9.781, 0.0, -9.781], [0.0, 9.781, -9.781], [9.781, 9.781, 0.0]], "the_16_nearest_atoms_from_the_guest_by_charge_Å": {"+1": [["Sb", 2.3, -0.08, -2.3], ["Sb", -2.34, -0.41, 2.33], ["Sb", 1.47, 2.89, 1.18], ["Sb", -1.21, 2.89, -1.49], ["Sb", 1.66, -3.07, 1.4], ["Sb", -1.4, -3.08, -1.67], ["In", -3.41, -1.78, -0.04], ["In", 0.03, -1.77, 3.42], ["In", 0.29, -1.66, -3.56], ["In", 3.57, -1.67, -0.29], ["In", 3.32, 1.69, 2.97], ["In", -3.0, 1.68, -3.33], ["In", 0.14, -4.92, -0.14], ["In", -3.21, 2.15, 3.19], ["Sb", 1.79, -0.01, 4.73], ["Sb", -4.73, -0.02, -1.79]]}}}, "notes": {"on all the methods": ["Charges from +1 to −1 were calculated, in a supercell of 54 atoms whose images lie 13.8 Å apart. There, at one mean-value k-point, away from Γ, VASP relaxed 40 defect structures with PBEsol, and then, with r²SCAN+rVV10, the best at each charge that the defect held. A relaxation stops, often at its first step in the second functional, once it is predicted to gain under 4 meV more in the first or 8 meV in the second (16 after its first step), and that gain is counted. One that runs out of steps may have up to 50 meV left. The size correction (after Kumagai and Oba) uses a static permittivity of 16.0, from our DFT code's perturbation theory with HSE06. That permittivity may not be converged. Of the structures in PBEsol, 24 began from random distortions, at charges of +1 and 0, and one of these came to no usable end. Where PBEsol left other forms near the best there, the lowest few were relaxed in r²SCAN+rVV10 too. Last, three in PBEsol began from the best structure of a nearby charge, which led to a lower state at a charge of −1. That stage, with its finds carried to nearby charges, lowered the first supercell's own state by 0.16 eV at −1. Since the first supercell's size can decide between close structures, one more of them, at a charge of +1, was relaxed in r²SCAN+rVV10 in a larger one too. No clearly lower state came of that.", "This Ba has no valence electron left to give once the defect's charge is −1, so at +1 the further holes are on the host's atoms.", "At a charge of +1 the larger supercell changed the energy by far more than is usual, so the two cells may have relaxed to different structures, and the energies and levels there are less sure.", "With so narrow a gap in r²SCAN the bands are far from parabolic, so the band mass is rough, and so is a shallow level's depth.", "Only the nearest neighbours are listed, so longer bonds may be left out.", "Every value leaves out spin–orbit coupling.", "The host was relaxed with its symmetry kept. On a coarser k-mesh that both codes took, VASP's gap with the supercell's PAW files differs from our DFT code's in HSE06 by +0.021 eV (+5.8%), and in DD-RSH-CAM by +0.098 eV (+22.5%). The conduction-band bottom is set by our DFT code's gap, so depths below it from VASP's cells would change by as much against VASP's own.", "DD-RSH-CAM's share of exact exchange comes from the electronic permittivity in HSE06, since r²SCAN nearly closes the gap, and wasn't made self-consistent. Fitted to the screening in the random-phase approximation on r²SCAN's bands, its inverse range is 1.12 Å⁻¹.", "Spin–orbit coupling closes the host's gap in r²SCAN, or nearly does, and may invert its bands, so that gap's change may understate how far the edges move.", "The search can still miss a lower structure. In 91 settled defects of a random sample, twelve further random starting structures at each charge that they held lowered the least energy at some Fermi level by over 0.1 eV in 11, in r²SCAN's first supercell. The median of those falls was 0.4 eV (17% of the gap), and the largest 1.9 eV. Counting unstable charges too, 27 of 424 states fell by over 0.1 eV. This record's values include no such further random structures.", "At a charge of −1, the search's last stage replaced its earlier state, for a gain of under 0.5 eV. That earlier state could still be the lower in a larger supercell or a hybrid.", "To scale any error here, 0.1 eV is 28% of this crystal's gap in HSE06. The tests and other runs of ours that the methods' notes cite mostly used earlier builds of the programs."], "on r²SCAN+rVV10": ["Aligned by the mean electrostatic potential, HSE06's valence-band top lies 0.20 eV below r²SCAN+rVV10's, and its conduction-band bottom 0.05 eV above r²SCAN+rVV10's, whose gap is 0.11 eV with the supercell's settings. Spin–orbit coupling is left out, and may narrow that gap by up to a few tenths of an eV. Unless it is said below, a deep level stays put while those edges move, so its depth changes by that edge's shift.", "With r²SCAN+rVV10, VASP also relaxed the states that are stable or nearly so in a larger supercell, of 128 atoms whose images lie 18.4 Å apart, and corrected them likewise. That changed their energies by +0.91 eV at +1. In that cell they and the perfect crystal were last relaxed with four k-points in place of one, which by itself changed their energies by up to 0.30 eV. The results include those changes, while the structures are the first cell's. Any other charge takes the change of the nearest one that was repeated. Counting from the valence-band top, the first cell alone gave (+1/0) shallow, under 0.01 eV from the conduction-band bottom by a hydrogen-like model. A still larger cell might move the formation energy by up to as much again, either way.", "The level (+1/0) is shallow: no deeper state of its electron was found by a search that began in PBEsol, and a hydrogen-like model with a calculated band mass of 0.045 free-electron masses binds it by under 0.01 eV. No negative state was found to be stable in the gap (though the crossing (+1/−1) lies only 0.24 eV inside the conduction band).", "At a charge of +1, it has 6 Sb at 3.25 to 3.77 Å and 4 In at 3.85 to 3.95 Å, where In had 4 Sb at 2.82 Å, and lies 1.6 Å off the site, and one Sb atom has moved 1.3 Å away from the defect's site, and two Sb have formed a bond of 3.07 Å.", "At a charge of −1 it or the atoms near it can rearrange, but the best such structure that was found misses being stable by 0.48 eV where it comes nearest: it has 4 Sb at 3.22 to 3.39 Å and 2 In at 3.70 to 3.78 Å, where In had 4 Sb at 2.82 Å, and lies 1.4 Å off the site, and one Sb atom has moved 1.7 Å away from the defect's site.", "The supercell's shape and volume were held, and the strain around this Ba reaches its images, so the formation energies may be too high or too low.", "The chemical potentials rest on energies at 0 K in r²SCAN+rVV10, by our DFT code, of the elements, the host and any competing phases, each relaxed within its symmetry and searched for lower magnetic states in small cells. Those phases were picked from lists of known and predicted crystals by earlier calculations and learned potentials' estimates, so one may have been missed. Unmeasured cells that seem to be only the host with a little of the guest weren't counted."], "on HSE06": ["Our DFT code then relaxed the perfect cell and four of the defect's structures in HSE06, on the same lattice but without dispersion forces. The perfect cell's atoms hardly moved. The valence-band top is the perfect cell's highest level, moved by HSE06's step from its k-point to the true top, and the gap of 0.4 eV is HSE06's by our DFT code. Spin–orbit coupling is left out, and may narrow that gap by up to a few tenths of an eV.", "At each structure's end our DFT code searched for a lower electronic state, with the net spin free. The atoms were held in that search, so it can miss a state that is lower only once they have moved. For the states that count it found none more than 0.03 eV lower.", "With r²SCAN+rVV10, VASP also relaxed the states that are stable or nearly so in a larger supercell, of 128 atoms whose images lie 18.4 Å apart, and corrected them likewise. That changed their energies by +0.91 eV at +1. In that cell they and the perfect crystal were last relaxed with four k-points in place of one, which by itself changed their energies by up to 0.30 eV. HSE06 wasn't run in that cell, and its energies at those charges are given the same changes. Any other charge takes the change of the nearest one that was repeated.", "As the Fermi level rises through the gap, the defect's charge goes from +1 to 0. (+1/0) is shallow: no deeper state of its electron was found, and a hydrogen-like model with a calculated band mass of 0.045 free-electron masses binds it by under 0.01 eV. No negative state was found to be stable in the gap (though the crossing (+1/−1) lies only 0.14 eV inside the conduction band).", "Counting from the valence-band top, the study from r²SCAN+rVV10's energies, in the same gap, has (+1/0) shallow, under 0.01 eV from the conduction-band bottom by a hydrogen-like model.", "At a charge of +1, it has 6 Sb at 3.23 to 3.79 Å and 2 In at 3.86 Å, where In had 4 Sb at 2.82 Å, and lies 1.5 Å off the site, and one Sb atom has moved 1.3 Å away from the defect's site, and two Sb have formed a bond of 3.05 Å.", "At a charge of −1 it can rearrange, but the best such structure that was found misses being stable by 0.28 eV where it comes nearest: it has 4 Sb at 3.20 to 3.37 Å and 2 In at 3.69 to 3.78 Å, where In had 4 Sb at 2.82 Å, and lies 1.4 Å off the site, and one Sb atom has moved 1.7 Å away from the defect's site.", "The defect's own relaxation in HSE06 gained 0.01 eV at +1, 0.05 eV at 0 and 0.02 eV at −1.", "A shallow level's depth isn't the hybrid's own, since the model takes the mass and permittivity that the study in r²SCAN used."], "on DD-RSH-CAM": ["Our DFT code then relaxed the perfect cell and four of the defect's structures in DD-RSH-CAM, on the same lattice but without dispersion forces. The perfect cell's atoms hardly moved. The valence-band top is the perfect cell's highest level, moved by DD-RSH-CAM's step from its k-point to the true top, and the gap of 0.4 eV is DD-RSH-CAM's by our DFT code. Spin–orbit coupling is left out, and may narrow that gap by up to a few tenths of an eV. DD-RSH-CAM's share of exact exchange falls from 100% at short range to 7% at long range, which is the inverse of the crystal's electronic permittivity, and is half way between at 0.4 Å.", "At each structure's end our DFT code searched for a lower electronic state, with the net spin free. The atoms were held in that search, so it can miss a state that is lower only once they have moved. For the states that count it found none more than 0.03 eV lower.", "With r²SCAN+rVV10, VASP also relaxed the states that are stable or nearly so in a larger supercell, of 128 atoms whose images lie 18.4 Å apart, and corrected them likewise. That changed their energies by +0.91 eV at +1. In that cell they and the perfect crystal were last relaxed with four k-points in place of one, which by itself changed their energies by up to 0.30 eV. DD-RSH-CAM wasn't run in that cell, and its energies at those charges are given the same changes. Any other charge takes the change of the nearest one that was repeated.", "As the Fermi level rises through the gap, the defect's charge goes from +1 to 0. (+1/0) is shallow: no deeper state of its electron was found, and a hydrogen-like model with a calculated band mass of 0.045 free-electron masses binds it by under 0.01 eV. No negative state was found to be stable in the gap (though the crossing (+1/−1) lies only 0.10 eV inside the conduction band).", "Counting from the valence-band top, the study from r²SCAN+rVV10's energies, in HSE06's gap of 0.4 eV, has (+1/0) shallow, under 0.01 eV from the conduction-band bottom by a hydrogen-like model.", "At a charge of +1, it has 6 Sb at 3.23 to 3.76 Å and 3 In at 3.84 to 3.94 Å, where In had 4 Sb at 2.82 Å, and lies 1.5 Å off the site, and one Sb atom has moved 1.3 Å away from the defect's site, and two Sb have formed a bond of 3.05 Å.", "At a charge of −1 it can rearrange, but the best such structure that was found misses being stable by 0.20 eV where it comes nearest: it has 4 Sb at 3.19 to 3.35 Å and 2 In at 3.67 to 3.75 Å, where In had 4 Sb at 2.82 Å, and lies 1.4 Å off the site, and one Sb atom has moved 1.7 Å away from the defect's site.", "The defect's own relaxation in DD-RSH-CAM gained 0.01 eV at +1, 0.01 eV at 0 and 0.01 eV at −1.", "A shallow level's depth isn't the hybrid's own, since the model takes the mass and permittivity that the study in r²SCAN used."]}, "run_times": ["HSE06 single point, with a search for lower states, in our DFT code (54 atoms): 195 s on 8 vCPUs (AMD EPYC).", "HSE06 relaxation, with a search for lower states, in our DFT code, 5 runs (54 atoms): 96 to 615 s each on 8 vCPUs (AMD EPYC, Intel Xeon).", "HSE06 band edges of the host in our DFT code (2 atoms): 6 s on 16 vCPUs (AMD EPYC).", "DD-RSH-CAM single point, with a search for lower states, in our DFT code (54 atoms): 255 s on 8 vCPUs (AMD EPYC).", "DD-RSH-CAM relaxation, with a search for lower states, in our DFT code, 5 runs (54 atoms): 141 to 1,215 s each on 8 vCPUs (AMD EPYC, Intel Xeon).", "DD-RSH-CAM band edges of the host in our DFT code (2 atoms): 6 s on 16 vCPUs (AMD EPYC).", "HSE06 single point of a reference in our DFT code, 2 runs (1 atoms): 9 to 15 s each on 8 vCPUs (AMD EPYC).", "r²SCAN+rVV10 single point, with a search for lower states, in our DFT code, 2 runs (54 atoms): 46 to 164 s each on 8 vCPUs (AMD EPYC, Intel Xeon).", "r²SCAN+rVV10 single point of a reference in our DFT code, 2 runs (1 atoms): 3 s each on 8 vCPUs (AMD EPYC)."]}